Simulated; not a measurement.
{"formula": "Y2ScInS6", "space_group": "R3", "property": "point defect", "of": {"defect": "Zr on Sc's site"}, "method": {"name": "r²SCAN supercell at one k-point, searched from several starting structures in PBEsol, corrected for its size, and set against HSE06's band edges", "program": "VASP 6.6.1, with our DFT code for the band edges and the permittivity, and pydefect 0.10.1 for the correction"}, "notes": ["Charges from +1 to −1 were calculated, in a supercell of 50 atoms whose images lie 9.8 Å apart. There, at one mean-value k-point, away from Γ, VASP relaxed ten defect structures with PBEsol, and then, with r²SCAN, the best at each charge that the defect held. A relaxation stops, often at its first step in the second functional, once it is predicted to gain under 4 meV more in the first or 8 meV in the second, and that gain is counted. One that runs out of steps may have up to 50 meV left. The size correction (after Kumagai and Oba) uses a static permittivity of 18 to 20 by axis.", "The remaining notes are on the crystal's structure and ground state.", "The gap in r²SCAN is typically 20 to 30% too narrow, by our tests."], "caution": "Some of these results are doubtful; see the notes after them.", "structure": {"cell": {"a": 6.731, "c": 17.961}, "sites": [["Y", "3a", 0, 0, 0], ["Y", "3a", 0, 0, 0.4954], ["Sc", "3a", 0, 0, 0.6978], ["In", "3a", 0, 0, 0.2024], ["S", "9b", 0.0415, 0.348, 0.7683], ["S", "9b", 0.0427, 0.684, 0.2684]], "relaxed_in": "r²SCAN", "starting_structure": "a calculated one from the Alexandria database"}, "values": {"host_band_gap_eV": 2.65, "stable_charges": [1, 0], "transition_levels": [{"charges": "+1/0", "above_valence_band_eV": 2.51, "below_conduction_band_eV": 0.14, "kind": "probably a shallow donor"}], "formation_energy_with_fermi_level_at_valence_band_top_eV": {"+1": -1.8, "0": 0.71}, "formation_energy_with_fermi_level_in_mid_gap_eV": -0.47, "growth_for_these_energies": {"favours_the_defect": "most", "chemical_potentials_from_elements_at_0_K_eV": {"Zr": -3.35, "Sc": -3.99}, "in_equilibrium_with": ["the phases into which the crystal would decompose, in its place", "solid In₂S₃ from the Materials Project", "solid Y₂S₃ (structure by analogy)", "solid YSc₃S₆ from our own calculations", "solid InS from the Materials Project", "solid Y₂ZrS₅ from the Materials Project"]}, "unpaired_electrons": {"+1": 0, "0": 1}}, "ground_state": {"method": "r²SCAN", "program": "our DFT code", "energy_above_hull_meV_per_atom": 52, "magnetic_order": "none"}, "notes_on_the_results": {"notes": ["Aligned by the mean electrostatic potential, HSE06's valence-band top lies 0.36 eV below r²SCAN's, and its conduction-band bottom 0.22 eV above r²SCAN's, whose gap is 2.06 eV with the supercell's settings. Unless it is said below, a deep level stays put while those edges move, so its depth changes by that edge's shift.", "At a charge of 0 the electron has a wide orbital made of the band's own states, so that electron's energy is counted from the conduction-band bottom, and moves with it from r²SCAN to HSE06.", "At a charge of +1, it has 6 S at 2.51 to 2.65 Å, where Sc had 6 S at 2.55 to 2.65 Å. At a charge of 0, with one unpaired electron and 41% of the atoms' spin on one Zr and one In, it has 6 S at 2.53 to 2.66 Å, where Sc had 6 S at 2.55 to 2.65 Å.", "These energies put the crystal 52 meV per atom above its competing phases of other formulas, so it is taken as level with them, which narrows the chemical potentials' range or fixes them.", "Where Zr has a partly filled d or f shell, its levels are less sure, since r²SCAN misplaces such a shell. At a charge of −1 the extra electrons spread widely from each of the search's usual starting structures that settled in PBEsol, whose conduction band lies too low. So four distorted starting structures were relaxed again at a k-point where that band lies 0.29 eV higher. None gave a settled structure with those electrons localised in the gap. A DX centre isn't ruled out.", "With the Fermi level at the valence-band top, the formation energy is 3.40 eV at a charge of −1. By these runs that charge is never stable, and in a larger cell the defect may not keep it.", "With the Fermi level less than 1.80 eV above the valence-band top its energy is below zero, so it would form until it had pushed the Fermi level back. No growth is in equilibrium with so unstable a crystal. Its own atoms' chemical potentials are on average 0.05 eV higher than those that are used, and one element's may be many times that, which would shift the formation energies, but not the levels.", "The level (+1/0) is probably shallow, since nearly all of its depth is the correction for the cell's size. Only the nearest neighbours are listed, so longer bonds may be left out. HSE06 often makes so wide a gap too narrow, by a few tenths of an eV or, in the widest, by over 2 eV, so levels may lie further from one edge or both than is given, and one just inside the true gap may be missed. The edges' error also passes into the formation energies of charged states, and of those with a shallow or localised carrier."], "on_the_method": {"known_error": "Twenty donors' levels were 0.15 eV from measured ones on average, but the seven deeper than 0.1 eV were 0.4 off and the worst 1.4; formation energies were 0.5 eV off for Schottky and Frenkel pairs, nearly all in halides, and a like calculation of neutral oxygen vacancies was 0.8 eV off."}}, "run_times": {"this_property": ["Our DFT code, r²SCAN single point (10 atoms, 50 k-points): 8 s on 4 vCPUs (Intel Xeon).", "Our DFT code, HSE06 single point with band energies (10 atoms, 50 k-points, bands at 2 k-points): 43 s on 16 vCPUs (AMD EPYC).", "Our DFT code, r²SCAN single point with band energies (10 atoms, 98 k-points, bands at 4 k-points): 13 s on 4 vCPUs (Intel Xeon).", "Our DFT code, r²SCAN DFPT Γ-point phonons, permittivity and Born charges with their ground state (10 atoms, 4×4×4 k-mesh, further k-points of its own for the field's response): 39 s on 16 vCPUs (Intel Xeon).", "pydefect, finite-size charge corrections, 10 runs: 2 to 3 s each on 4 vCPUs (AMD EPYC), summing to 22 s.", "Its runs, timed or not, include those on the perfect crystal, and any on an element, but not those behind its hull of competing phases."]}}